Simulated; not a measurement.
{"formula": "Na3Ga3GeO8", "space_group": "R-3m", "property": "effective masses", "method": {"name": "r²SCAN without spin–orbit coupling or phonons, as the bare bands' conductivity masses, averaged over each edge's carriers at 300 K", "program": "The DFT code and BoltzTraP2 26.3.1", "known_error": "In our tests against HSE06 with spin–orbit coupling, r²SCAN's mean masses were 8% off for the electrons of 12 semiconductors and 13% off for the holes of nine, which were mostly too light."}, "notes": ["A carrier's mass is the harmonic mean over directions.", "The distance to the next band is the least at one k-point, among the states within 0.1 eV of the edge.", "Values are capped at 50 mₑ. A heavier mass is only rough, and the interpolation's noise can make it far too light.", "Coordinates of k are in the reciprocal axes of the conventional cell.", "The remaining notes are on the crystal's structure and ground state.", "The gap in r²SCAN is typically 20 to 30% too narrow, by our tests."], "values": {"electron_mass_mₑ": 0.35, "electron_masses_by_direction_mₑ": {"in the ab plane": 0.32, "along c": 0.45}, "electron_density_of_states_mass_mₑ": 0.35, "effective_density_of_conduction_states_at_300_K_per_cm3": 5.3e+18, "conduction_bottom_at": "Γ", "distance_to_the_next_conduction_band_eV": 2.81, "hole_mass_mₑ": 1.8, "hole_masses_by_direction_mₑ": {"in the ab plane": 1.2, "along c": "over 50"}, "hole_density_of_states_mass_mₑ": 12, "effective_density_of_valence_states_at_300_K_per_cm3": 1e+21, "valence_top_at": "zone-boundary point k = (0.5, 0, 0.5)", "distance_to_the_next_valence_band_eV": 0.03}, "structure": {"cell": {"a": 5.874, "c": 16.252}, "sites": [["Na", "9d", 0.5, 0, 0.5], ["Ga", "9e", 0.5, 0, 0], ["Ge", "3a", 0, 0, 0], ["O", "6c", 0, 0, 0.2695], ["O", "18h", 0.1592, 0.8408, 0.0632]], "relaxed_in": "r²SCAN", "starting_structure": "a calculated one from the Alexandria database"}, "ground_state": {"method": "r²SCAN", "program": "dft", "energy_above_hull_meV_per_atom": 10, "magnetic_order": "none"}, "notes_on_the_results": {"notes": ["Holes, whose edge lies at the zone-boundary point k = (0.5, 0, 0.5): 1.20 mₑ in the ab plane and 73 along c, with a harmonic mean of 1.78. Their density-of-states mass, with all bands and valleys, is 11.6 mₑ. At the edge's own wavevector, the next band lies 0.11 eV lower. Among the states within 0.1 eV of the edge, that vertical distance falls to about 0.03 eV."]}, "run_times": {"this_property": ["r²SCAN single point with band energies, 2 runs (15 atoms, 4×4×4 k-mesh): 10 s (bands at 22 k-points) and 13 s (bands at 44 k-points) on 4 vCPUs (Intel Xeon).", "r²SCAN single point with band energies, 4 runs (15 atoms, 4×4×4 k-mesh): from 11 s to 21 s (both of those: bands at 320 k-points) on 16 vCPUs (Intel Xeon), summing to 58 s.", "BoltzTraP2, band interpolation and Boltzmann transport (15 atoms, 9 bands, 570 irreducible k-points): 33 s on 4 vCPUs (Intel Xeon).", "Together these used 19 vCPU-minutes."]}}